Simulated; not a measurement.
{"formula": "AgBiPdS3", "space_group": "P2_12_12_1", "property": "effective masses", "method": {"name": "r²SCAN without spin–orbit coupling or phonons, as the bare bands' conductivity masses, averaged over each edge's carriers at 300 K", "program": "The DFT code and BoltzTraP2 26.3.1", "known_error": "In our tests against HSE06 with spin–orbit coupling, r²SCAN's mean masses were 8% off for the electrons of 12 semiconductors and 13% off for the holes of nine, which were mostly too light."}, "notes": ["A carrier's mass is the harmonic mean over directions.", "The distance to the next band is the least at one k-point, among the states within 0.1 eV of the edge.", "Spin–orbit coupling on its heavy atoms can change the masses markedly.", "Coordinates of k are in the reciprocal axes of the conventional cell.", "The remaining notes are on the crystal's structure and ground state.", "r²SCAN puts Cu's and Ag's filled d levels too high, so such a compound's gap is typically 0.6 to 1.1 eV too narrow, and can close."], "caution": "Some of these results are doubtful; see the notes after them.", "values": {"electron_mass_mₑ": 0.96, "electron_masses_by_direction_mₑ": {"along c": 0.81, "along b": 0.89, "along a": 1.3}, "electron_density_of_states_mass_mₑ": 1.3, "effective_density_of_conduction_states_at_300_K_per_cm3": 3.8e+19, "conduction_bottom_at": "near k = (0.33, 0, 0)", "distance_to_the_next_conduction_band_eV": 0.23, "hole_mass_mₑ": 1.5, "hole_masses_by_direction_mₑ": {"along b": 1.1, "along c": 1.3, "along a": 3.1}, "hole_density_of_states_mass_mₑ": 2.8, "effective_density_of_valence_states_at_300_K_per_cm3": 1.2e+20, "valence_top_at": "near k = (0.19, 0, 0)", "distance_to_the_next_valence_band_eV": 0.0}, "structure": {"cell": {"a": 4.748, "b": 8.085, "c": 13.788}, "sites": [["Ag", "4a", 0.0416, 0.1647, 0.441], ["Bi", "4a", 0.0518, 0.1586, 0.1237], ["Pd", "4a", 0.0114, 0.6017, 0.7452], ["S", "4a", 0.1827, 0.1114, 0.9138], ["S", "4a", 0.2346, 0.3475, 0.7131], ["S", "4a", 0.1868, 0.5794, 0.9023]], "relaxed_in": "r²SCAN", "starting_structure": "a calculated one from the Open Quantum Materials Database"}, "ground_state": {"method": "r²SCAN", "program": "dft", "energy_above_hull_meV_per_atom": 13, "magnetic_order": "none"}, "notes_on_the_results": {"notes": ["A check of the slopes at some points suggests that the interpolation makes the holes about 7% too light.", "The remaining notes are on the crystal's structure and ground state.", "The crystal's relaxation moved far from the starting structure.", "The ground state's band edges weren't searched for again with spin–orbit coupling, so its gap with that may be too wide."]}, "run_times": {"this_property": ["r²SCAN single point with band energies, 6 runs (24 atoms, 48 k-points): from 24 s (bands at 30 k-points) to 2.7 min (bands at 320 k-points) on 16 vCPUs (AMD EPYC), summing to 11 min.", "r²SCAN single point with band energies (24 atoms, 48 k-points, bands at 2 k-points): 47 s on 4 vCPUs (AMD EPYC).", "BoltzTraP2, band interpolation and Boltzmann transport (24 atoms, 8 bands, 722 irreducible k-points): 25 s on 4 vCPUs (AMD EPYC).", "Together these used 3.0 vCPU-hours."]}}